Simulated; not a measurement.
{"formula": "Cs3CrS3", "space_group": "Cmce", "property": "electric field gradients and quadrupole couplings", "method": {"name": "r²SCAN+rVV10", "program": "dft", "known_error": "In our tests on 74 crystals, none a known magnet or with a U, 83 quadrupole couplings lay typically 10% from the measured ones, but small ones can be far off, and in four salts with nearly degenerate d orbitals Fe's Mössbauer splittings were mostly 1.6 to 3 times too large."}, "notes": ["The gradients are for atoms at rest. Vzz is the tensor's principal value of largest size. A coupling is the size of eQVzz/h, for the isotope's tabulated quadrupole moment Q (Stone, IAEA, INDC(NDS)-0833, 2021). A site's number counts its element's sites in the structure's order.", "The gradients are those of the magnetic state, whose order, uneven filling of the orbitals or slight distortion can give a site a gradient or an asymmetry that the structure's symmetry forbids. Where it makes a site's atoms differ, the largest is given. An NQR line leaves out the hyperfine field of that order, which would split it.", "The remaining notes are on the crystal's structure and ground state.", "Without a U, the gap in r²SCAN+rVV10 of a compound with moments on an open d shell can be several times too narrow.", "r²SCAN+rVV10 can choose the wrong magnetic order, or give one to a crystal that really has none."], "caution": "Some of these results are doubtful; see the notes after them.", "structure": {"cell": {"a": 19.669, "b": 7.18, "c": 13.357}, "sites": [["Cs", "8f", 0, 0.1225, 0.1881], ["Cs", "16g", 0.1783, 0.14, 0.8731], ["Cr", "8d", 0.4235, 0, 0], ["S", "8f", 0, 0.2142, 0.4408], ["S", "16g", 0.1449, 0.1289, 0.6173]], "relaxed_in": "r²SCAN+rVV10", "starting_structure": "a guess, made by putting other elements into another crystal's structure, and relaxing or resizing it with learned potentials"}, "values": {"sites": {"Cs1": {"Vzz_1e21_V_per_m2": -7.59, "asymmetry": 0.58, "isotope": "133Cs", "quadrupole_coupling_size_MHz": 0.63, "highest_NQR_line_MHz": 0.13}, "Cs2": {"Vzz_1e21_V_per_m2": 5.76, "asymmetry": 0.93, "isotope": "133Cs", "quadrupole_coupling_size_MHz": 0.477, "highest_NQR_line_MHz": 0.093}, "Cr": {"Vzz_1e21_V_per_m2": 0.56, "asymmetry": 0.51, "isotope": "53Cr", "quadrupole_coupling_size_MHz": 2.03, "highest_NQR_line_MHz": 1.06}, "S1": {"Vzz_1e21_V_per_m2": -3.54, "asymmetry": 0.03, "Vzz_axis": "at 87° to its shortest bond (to Cr)", "isotope": "33S", "quadrupole_coupling_size_MHz": 5.94, "highest_NQR_line_MHz": 2.97}, "S2": {"Vzz_1e21_V_per_m2": 4.67, "asymmetry": 0.44, "Vzz_axis": "at 14° to its shortest bond (to Cr)", "isotope": "33S", "quadrupole_coupling_size_MHz": 7.84, "highest_NQR_line_MHz": 4.04}}}, "ground_state": {"method": "r²SCAN+rVV10", "program": "dft", "energy_above_hull_meV_per_atom": 0, "magnetic_order": "ferromagnetic", "kind_of_order_is_decided_in_this_method": false}, "notes_on_the_results": {"notes": ["By Löwdin's projections, S1's p orbital along the axis of Vzz holds 1.63 electrons, and the two across it 1.53 each on average; S2's p orbital along the axis of Vzz holds 1.48 electrons, and the two across it 1.64 each on average. These counts move charge from anions to cations, so they compare only between sites with like neighbours, and to about 0.03 electron. In our tests an imbalance of under 0.2 electron followed the gradient poorly.", "Where the asymmetry is near 1, Vzz's sign and axis say little.", "The remaining notes are on the crystal's structure and ground state.", "The magnetic order is undecided, since the lowest states are too close to rank with confidence."]}, "run_times": {"this_property": ["r²SCAN+rVV10 single point with electric field gradients (28 atoms, 48 k-points, spin-polarised): 2.3 min on 16 vCPUs (Intel Xeon).", "r²SCAN+rVV10 single point (28 atoms, 48 k-points, spin-polarised): 2.5 min on 16 vCPUs (Intel Xeon).", "Together these used 77 vCPU-minutes."]}}